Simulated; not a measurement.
{"step": "Ni(cyclo[CCHCHCHCH])(Cp)* → Ni(Cp)* + cyclo[CCHCHCHCH]*", "abbreviations": {"Cp": "cyclopentadienyl, C5H5"}, "face": "δ-Ni₂Si(100)", "about": "Part of a network of reactions for the thermal atomic layer deposition of Ni2Si on itself. The slab was cut from the crystal at rev-vdW-DF2's lattice (a = 5.016, b = 3.715, c = 7.040 Å), and is 6.9 Å thick, with its lowest 44% of atoms held and Ni outermost. In rev-vdW-DF2 it had the lowest surface energy, by only 1 to 3%, of 57 endings of 9 low-index faces that aren't polar, each in its smallest cell, at chemical potentials midway between those of the film's equilibria with its two neighbouring solids. In rev-vdW-DF2's tests of this slab with Cl, CO and an adatom, a finer k-mesh than the energies' moved an energy of adsorption by up to 0.007 eV (0.5%), a wider cell (where the site was the same) by 0.009 eV (0.7%), and more held layers by 0.07 eV (5.0%), where the percentages are of those energies' mean size. The film is taken to be this form of the crystal, though it may grow in another, or be amorphous.", "method": "Plane-wave PAW DFT in our DFT code. rev-vdW-DF2 made the structures and vibrations, from starts that learned potentials proposed, and r²SCAN+rVV10, optB88-vdW and RPBE are single points on those structures. optB88-vdW is close kin to rev-vdW-DF2, so their agreement shows little, and RPBE has no dispersion, so it binds large fragments too weakly. A star marks what is adsorbed. Each fragment is alone in its cell on a clean face, where a film that grows is crowded and rough. Energies are electronic, with no zero-point energy unless they say so. The slab is Ni72Si36, with its lowest 48 atoms held, in a cell of 1.57 nm² by 22.5 Å, with a dipole correction. Its k-mesh is 2×2 shifted for structures and 2×2 shifted for energies, which are extrapolated from a Gaussian smearing of 0.2 eV. Each energy had a search for lower electronic states. rev-vdW-DF2's also tested for a magnet, and the other methods have spin only where it found one. Wavenumbers are with the slab held still, so by the reduced mass the stretch of a bond to one of its atoms is too low, by up to about half where that atom is much the lighter. Reactants and products are each at their lowest found, and apart, from runs that aren't among those timed here. Atoms count as bonded within 1.22 times the sum of their covalent radii plus 0.1 Å, and hollows of different stacking aren't told apart.", "search": "The learned potential PET-MAD began 32 scans, and refined the lowest, which it also tried at 24 other places. Another learned potential climbed from 32 copies of the lowest tops. DFT tried 3 of the lowest paths, and a lower one may exist. Moves between sites and conformers are taken to be faster than the step. One calculator jumped between all these structures, which is the likely cause of any warning on its trajectory's energy.", "known_errors": ["Against 15 barriers of small molecules on Ru, Rh, Ir and NiAl, derived from measurements (three are those of functionals that match molecular beams, one of them RPBE), the mean absolute error was 0.41 eV (46% of the mean size) in rev-vdW-DF2, 0.50 (55%) in r²SCAN+rVV10, 0.35 (39%) in optB88-vdW and 0.16 (18%) in RPBE. On average rev-vdW-DF2 put the 7 from the gas 0.56 eV (77%) too low, the 5 splittings on the surface 0.29 eV (31%) too low and the 3 recombinations 0.28 eV (22%) too high. In rev-vdW-DF2, 29 differences between them of over 0.2 eV (0.87 on average) were 58% off, and 86% had the right sign. So rev-vdW-DF2 missed our pass mark (0.2 eV and 25%, with differences under 50% off and 85% right in sign). RPBE met it. Trends between faces are barely tested. No measured case had a halogen, a precursor or a large ligand, or was on Mo or a silicide.", "In all 26 whole reactions that were checked against tabulated enthalpies (of metal halides, carbonyls and RuO₄), all four methods put the way from the gaseous precursor to the film too far uphill, by a mean 1.6 to 1.9 eV a molecule (47% to 57% of the mean size). Their spread doesn't show this error, and how it's shared among the steps is unknown.", "A random 162 steps were searched again on PET-MAD alone, about three times as hard and from another seed. In rev-vdW-DF2 its top was over 0.1 eV lower (about 14% of a typical barrier) in 24, and that much higher in 11. Only 10 of the lower ones were converged saddles that lead to the products, and those were at most 0.5 eV lower.", "As a test of the program alone, VASP made r²SCAN+rVV10 single points on the same structures for 1099 steps of smaller fragments without spin. Its barriers differed from our DFT code's by a mean 0.004 eV (0.6% of their mean size), and by at most 0.03."], "outcome": "The top is a saddle that was converged on DFT's forces, with a negative curvature along its mode. DFT relaxations from its two sides gave the structures before and after it. Those could stop at 0.05 eV/Å, so either may be a shelf and no true minimum.", "top_above_the_reactants_eV": {"rev-vdW-DF2": 0.58, "r²SCAN+rVV10": 0.56, "optB88-vdW": 0.59, "RPBE": 0.53, "range": "0.06 eV, 11% of their mean size (0.03 eV without RPBE)"}, "reaction_energy_eV": {"rev-vdW-DF2": 0.52, "r²SCAN+rVV10": 0.52, "optB88-vdW": 0.47, "RPBE": 0.36, "range": "0.16 eV, 34% of their mean size (0.05 eV without RPBE)", "signs": "agree"}, "rates": {"about": "By transition-state theory, at kT/h over the highest in free energy of the top and the two sides, with no tunnelling, diffusion or count of equivalent paths. Where two fragments meet, a constant is per site, and is to be multiplied by both coverages. The adsorbate's atoms vibrate harmonically on a rigid slab, with imaginary modes and those under 50 cm⁻¹ raised to that, which understates the entropy of what is loosely bound.", "°C": [200, 300, 400], "forward": {"rev-vdW-DF2_zero_point_change_to_the_top_eV": -0.05, "rev-vdW-DF2_prefactor_over_the_top_at_300_°C_per_s": "5.5e+12", "log10_rate_constant_per_s": {"rev-vdW-DF2": [7.0, 8.1, 8.8], "r²SCAN+rVV10": [7.2, 8.2, 8.9], "optB88-vdW": [6.9, 8.0, 8.7], "RPBE": [7.5, 8.4, 9.1], "range": [0.6, 0.4, 0.4], "range_without_RPBE": [0.3, 0.2, 0.2]}}, "backward": {"rev-vdW-DF2_zero_point_change_to_the_top_eV": -0.09, "rev-vdW-DF2_prefactor_over_the_top_at_300_°C_per_s": "3.7e+12", "log10_rate_constant_per_s": {"rev-vdW-DF2": [12.9, 12.9, 12.9], "r²SCAN+rVV10": [13.0, 13.0, 13.0], "optB88-vdW": [12.2, 12.3, 12.4], "RPBE": [11.6, 11.8, 11.9], "range": [1.4, 1.2, 1.1], "range_without_RPBE": [0.8, 0.7, 0.6]}}}, "in_rev-vdW-DF2": {"apart": {"Ni(cyclo[CCHCHCHCH])(Cp)*": "Ni to 4 Ni and 2 Si; C to 1 Ni (×6); C to 2 Ni (×2)", "Ni(Cp)*": "Ni to 4 Ni and 2 Si; C to 1 Ni (×3)", "cyclo[CCHCHCHCH]*": "C to 2 Ni; C to 1 Ni (×4)"}, "along_the_path": {"before": {"eV_against_the_top_on_the_structures_mesh": -0.57, "parting_Ni1–C12_Å": 1.9, "bonded": "Ni to 4 Ni and 2 Si; C to 1 Ni (×6); C to 2 Ni (×2)"}, "top": {"eV_against_the_top_on_the_structures_mesh": 0.0, "parting_Ni1–C12_Å": 2.55, "bonded": "Ni to 4 Ni and 2 Si; C to 1 Ni (×6); C to 1 Ni and 1 Si; C to 2 Ni"}, "after": {"eV_against_the_top_on_the_structures_mesh": -0.02, "parting_Ni1–C12_Å": 2.92, "bonded": "Ni to 3 Ni and 2 Si; C to 1 Ni (×6); C to 2 Ni and 1 Si; C to 2 Ni"}}, "at_the_top": {"bonds_to_the_slab_Å": {"Ni1–Si(s)": [2.26, 2.33], "Ni1–Ni(s)": [2.52, 2.54, 2.59, 2.74], "C2–Ni(s)": [2.15], "C4–Ni(s)": [2.15], "C6–Ni(s)": [2.17], "C10–Ni(s)": [2.15], "C12–Ni(s)": [1.94], "C12–Si(s)": [2.41], "C13–Ni(s)": [2.1], "C17–Ni(s)": [2.11], "C19–Ni(s)": [2.15, 2.21]}, "own_bonds_Å": {"C2–C4": 1.48, "C4–C6": 1.42, "Ni1–C8": 2.02, "C6–C8": 1.47, "C2–C10": 1.42, "C8–C10": 1.47, "C12–C13": 1.46, "C13–C15": 1.42, "C15–C17": 1.42, "C12–C19": 1.51, "C17–C19": 1.46}, "bader_charge_e": -0.94, "bader_charges_e": {"Ni1": 0.1, "C2": -0.12, "C4": -0.12, "C6": -0.12, "C8": -0.14, "C10": -0.12, "C12": -0.35, "C13": -0.14, "C15": -0.04, "C17": -0.13, "C19": -0.26}, "work_function_eV": {"clean": 4.96, "with_it": 4.26}, "d_band_centre_of_the_bonded_atoms_when_clean_eV": -1.52, "largest_move_of_a_slab_atom_Å": 0.5, "wavenumbers_cm-1": "57i 95 110 114 128 155 170 177 191 227 245 277 316 331 338 548 559 574 581 680 686 705 711 715 750 769 770 781 800 838 841 844 920 928 956 979 982 1028 1031 1047 1049 1068 1151 1218 1258 1260 1303 1349 1351 1359 1387 2646 2994 3070 3076 3085 3093 3102 3108 3112", "structure_Å": "Ni1 0.00 0.00 0.48; C2 2.40 2.51 1.94; H3 3.37 2.95 2.18; C4 1.15 3.28 1.95; H5 1.11 4.34 2.20; C6 0.08 2.37 2.10; H7 -0.93 2.63 2.43; C8 0.61 1.00 2.12; H9 0.17 0.27 2.82; C10 2.08 1.14 2.07; H11 2.76 0.35 2.41; C12 -0.75 -2.34 1.14; C13 -0.85 -3.53 1.97; H14 0.01 -4.10 2.34; C15 -2.17 -3.67 2.45; H16 -2.52 -4.48 3.10; C17 -2.97 -2.57 2.03; H18 -3.88 -2.25 2.55; C19 -2.12 -1.71 1.22; H20 -2.19 -0.60 1.40; Ni(s) -0.44 -0.59 -1.93; Ni(s) 0.89 1.51 -1.43; Si(s) 1.87 -0.50 -0.70; Si(s) -1.32 1.50 -0.71; Ni(s) 0.53 -2.35 -0.32; Ni(s) -2.53 -0.46 -0.48; Ni(s) 2.90 1.48 0.11; Ni(s) 0.00 3.30 0.13; Si(s) -1.64 -2.49 -1.11; Ni(s) -0.83 -4.46 0.09; Ni(s) -3.79 -2.61 0.08"}}, "notes": ["Whatever has over nine atoms other than H is in a wider cell than the rest. Each energy is taken against its own cell's clean slab."], "doubts": ["Some of these results are doubtful; see the notes after them."], "notes_on_the_results": {"doubts": ["Ni(cyclo[CCHCHCHCH])(Cp)* has a ring that lies on the slab, and holds its Ni by only one carbon, so it's well on the way to splitting."]}, "run_times": ["a search for a fragment's poses with the learned potential PET-MAD (128 atoms): 1,935 s on 16 vCPUs (AMD EPYC).", "a search for a step's saddles with the learned potential PET-MAD (128 atoms): 1,352 s on 16 vCPUs (AMD EPYC).", "rev-vdW-DF2 search for a saddle and its ends in our DFT code, with the learned potential PET-MAD choosing the steps, 2 runs (128 atoms): 714 to 1,775 s each on 16 vCPUs (AMD EPYC, Intel Xeon).", "rev-vdW-DF2 relaxation of a slab in our DFT code (108 atoms): 70 s on 16 vCPUs (AMD EPYC).", "rev-vdW-DF2 single point on a slab in our DFT code, with a search for lower electronic states, 3 runs (108 to 128 atoms): 42 to 552 s each on 16 vCPUs (AMD EPYC, Intel Xeon).", "r²SCAN+rVV10 single point on a slab in our DFT code, with a search for lower electronic states, 2 runs (108 to 128 atoms): 189 to 301 s each on 16 vCPUs (AMD EPYC).", "optB88-vdW single point on a slab in our DFT code, with a search for lower electronic states, 2 runs (108 to 128 atoms): 49 to 61 s each on 16 vCPUs (AMD EPYC).", "RPBE single point on a slab in our DFT code, with a search for lower electronic states, 2 runs (108 to 128 atoms): 40 s each on 16 vCPUs (AMD EPYC).", "searches for saddles and their ends with a learned potential, and not DFT (128 atoms): 41 s on one shared H100.", "rev-vdW-DF2 force constants of an adsorbate by finite differences in our DFT code, 4 runs (128 atoms): 829 to 4,981 s each on 16 vCPUs (AMD EPYC, Intel Xeon)."]}